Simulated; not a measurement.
{"material": "amorphous La₅₀Y₂₂Hf₁₆Zr₁₂ oxide", "family": "amorphous high-κ oxides", "design": {"base": "La", "second": "Zr", "second_percent": 12, "third": "Hf", "third_percent": 16, "fourth": "Y", "fourth_percent": 22, "nitrogen": 0}, "nominal_atomic_percent": {"Hf": 6.06, "La": 18.94, "O": 62.12, "Y": 8.33, "Zr": 4.55}, "method": "One cell of this glass, which learned potentials quenched from the melt and DFT then relaxed. One cell's values scatter about the glass's. Springs kept the hot anions from pairing. So fast a quench leaves more disorder than a real glass has, and the composition may really crystallise or unmix. VASP then calculated the cells in r²SCAN+rVV10 at one k-point, without spin. A cell counts as relaxed if no force is over 0.15 eV/Å. A learned potential proposes how the ions follow a strain or a field, and directions in which it slides are pinned. That can leave one cell's modulus a fifth too high. The moduli are Voigt's averages, an upper bound. Neighbours are counted within 1.32 times the cation's usual distance to its three nearest anions, and their means are over the cations. The mean bond length averages each kind of bond's median. The formation energy is from the elements' crystals and molecules, whose runs had their own cutoff and k-meshes, with no correction. The electrons' responses are plain r²SCAN's. The spectrum is of independent electrons on a finer mesh, with the empty bands raised by HSE06's shift. Tauc's line is fitted where α is 30,000 to 200,000 per cm, and no gap is given where it ends well below the cells' lowest transitions. The index is at 633 nm, from ε∞ in a finite field, with that spectrum's dispersion.", "check_against_measurements": {"summary": "Against measurements on dense films and bulk glasses of oxides and oxynitrides, this method's mean error, and its root-mean-square error in a change, were: density 1% low and 5% (45 cases); Young's modulus 18% low and 21% (29 cases); index 1% high and 3% (34 cases); dielectric constant κ 3% low and 37% (76 cases); Tauc gap 13% low and 23% (31 cases, and 1 with no value). Over amorphous materials of all sorts, they were 1% high and 2% for 50 bond lengths, and 1% high and 13% for 53 coordination numbers. No formation energy or thermal conductivity was compared.", "properties": {"density": {"bar": "met", "least_change_taken_as_resolved": "12%"}, "Young's modulus": {"bar": "missed, with an error in a change of 21% (23% among films), against a bar of 11% and 64% for predicting no change", "least_change_taken_as_resolved": "26%"}, "refractive index": {"bar": "missed, with an error in a change of 4.1% among films, against a bar of 3.5% and 19% for predicting no change", "least_change_taken_as_resolved": "7%"}, "dielectric constant κ": {"bar": "missed, with an error in a change of 37% (45% among films), against a bar of 15% and 90% for predicting no change", "least_change_taken_as_resolved": "57%"}, "Tauc gap": {"bar": "missed, with an error in a change of 23%, against a bar of 9% and 39% for predicting no change", "least_change_taken_as_resolved": "26%"}, "mean bond length": {"bar": "missed, with an error in a change of 2.7% among films, against a bar of 2% and 22% for predicting no change", "least_change_taken_as_resolved": "4%"}, "mean coordination number": {"bar": "missed, with an error in a change of 13% (15% among films), against a bar of 10% and 69% for predicting no change", "least_change_taken_as_resolved": "17%"}}}, "known_limit": "In the comparison with measurements, five of nine films with much La or Zr had a calculated κ of 1.6 to 1.8 times the measured one, though two of LaLuO₃ had a third too little. So a rise in κ that comes from adding either may not be real.", "atoms_in_the_cell": {"Hf": 6, "La": 19, "O": 62, "Y": 9, "Zr": 4}, "density_g_per_cm3": 6.413, "youngs_modulus_gpa": 107.722, "mean_coordination": 6.316, "mean_bond_length_angstrom": 2.321, "formation_energy_ev_per_atom": -3.757, "static_dielectric_constant": 24.015, "refractive_index": 2.066, "tauc_gap_ev": 5.423, "bulk_modulus_gpa": 98.982, "shear_modulus_gpa": 40.846, "electronic_dielectric_constant": 4.143, "hse06_gap_between_levels_at_gamma_ev": 5.252, "failures": [], "structure_from_the_learned_potential": {"cubic_cell_side_angstrom": 11.495, "positions_angstrom": {"Hf": [[2.099, 4.711, 9.421], [4.886, 9.227, 8.702], [7.193, 2.674, 1.651], [2.72, 7.438, 10.636], [4.946, 2.844, 3.897], [10.296, 3.417, 10.885]], "La": [[0.036, 10.879, 10.373], [7.01, 3.763, 9.758], [1.15, 4.743, 2.03], [10.419, 5.218, 7.813], [3.848, 9.432, 5.326], [2.246, 1.043, 2.538], [4.827, 6.202, 3.27], [10.04, 0.738, 1.897], [11.408, 10.476, 4.885], [10.824, 3.089, 4.446], [10.0, 1.676, 7.515], [7.068, 8.566, 5.033], [7.324, 4.6, 5.572], [4.063, 1.122, 10.313], [7.643, 11.121, 10.483], [10.595, 7.396, 10.763], [5.245, 10.632, 2.299], [5.783, 0.871, 7.062], [1.497, 8.748, 2.167]], "O": [[0.439, 10.904, 2.443], [5.969, 6.416, 5.213], [4.216, 10.642, 7.388], [8.627, 6.529, 6.387], [9.55, 11.485, 9.211], [2.44, 4.679, 7.414], [6.43, 5.1, 7.819], [3.377, 1.734, 4.58], [3.091, 3.263, 10.379], [5.943, 7.71, 9.794], [2.975, 7.335, 6.206], [9.162, 3.199, 9.252], [7.916, 1.046, 0.76], [4.023, 8.22, 0.446], [1.034, 6.586, 9.314], [5.976, 1.418, 2.825], [3.057, 10.312, 3.308], [6.409, 2.342, 5.354], [3.764, 5.966, 9.441], [5.354, 8.457, 3.396], [1.786, 9.905, 6.279], [7.775, 9.338, 8.473], [8.147, 7.266, 0.485], [10.814, 5.105, 0.48], [10.868, 8.949, 8.793], [4.31, 4.303, 5.312], [1.463, 4.175, 4.615], [8.532, 10.432, 3.116], [6.852, 9.504, 0.91], [9.652, 10.084, 0.296], [0.374, 2.524, 2.366], [2.266, 5.621, 0.072], [5.399, 10.623, 9.994], [6.046, 10.752, 4.925], [9.085, 6.17, 9.356], [6.395, 1.675, 9.142], [0.213, 3.897, 9.48], [11.211, 11.206, 7.215], [10.536, 5.357, 3.508], [3.015, 8.635, 8.996], [0.889, 2.065, 6.403], [10.127, 0.872, 4.6], [3.583, 3.595, 2.371], [2.451, 6.582, 2.966], [8.683, 2.471, 3.063], [8.349, 7.417, 3.327], [8.459, 3.885, 0.461], [1.967, 0.223, 9.537], [5.777, 2.958, 0.13], [10.502, 7.751, 1.653], [6.379, 4.16, 3.098], [3.719, 0.417, 0.958], [3.588, 1.904, 7.424], [10.866, 1.595, 11.319], [8.292, 0.268, 6.705], [9.455, 3.684, 6.303], [5.613, 5.948, 1.005], [0.05, 6.704, 6.461], [9.562, 9.211, 5.764], [5.572, 8.121, 7.145], [1.162, 8.612, 11.279], [0.472, 8.204, 4.2]], "Y": [[1.227, 8.177, 7.669], [7.475, 7.12, 8.235], [2.023, 0.287, 7.427], [1.602, 6.308, 4.962], [9.096, 5.715, 1.816], [10.069, 7.205, 4.771], [7.863, 0.684, 4.48], [4.457, 5.955, 7.122], [4.189, 4.373, 0.436]], "Zr": [[6.071, 7.721, 0.234], [9.455, 10.041, 7.656], [8.774, 8.929, 1.751], [2.612, 3.114, 6.053]]}}, "structure_relaxed_by_dft": {"cubic_cell_side_angstrom": 11.496, "positions_angstrom": {"Hf": [[2.098, 4.714, 9.415], [4.888, 9.226, 8.701], [7.184, 2.676, 1.658], [2.714, 7.437, 10.628], [4.932, 2.867, 3.908], [10.305, 3.413, 10.891]], "La": [[0.045, 10.861, 10.396], [7.024, 3.761, 9.756], [1.156, 4.741, 2.036], [10.41, 5.219, 7.817], [3.852, 9.428, 5.334], [2.262, 1.04, 2.547], [4.838, 6.222, 3.256], [10.038, 0.738, 1.9], [11.42, 10.473, 4.878], [10.823, 3.089, 4.442], [10.013, 1.676, 7.535], [7.081, 8.57, 5.039], [7.333, 4.6, 5.551], [4.057, 1.125, 10.296], [7.644, 11.139, 10.485], [10.589, 7.387, 10.779], [5.282, 10.652, 2.303], [5.79, 0.866, 7.057], [1.522, 8.749, 2.158]], "O": [[0.455, 10.903, 2.406], [5.962, 6.424, 5.212], [4.213, 10.647, 7.391], [8.622, 6.551, 6.389], [9.554, 11.469, 9.209], [2.431, 4.687, 7.406], [6.442, 5.094, 7.816], [3.379, 1.739, 4.59], [3.099, 3.27, 10.366], [5.938, 7.709, 9.786], [2.975, 7.341, 6.214], [9.171, 3.181, 9.262], [7.869, 1.017, 0.803], [4.008, 8.207, 0.458], [1.036, 6.592, 9.318], [5.968, 1.429, 2.853], [3.071, 10.315, 3.316], [6.401, 2.358, 5.368], [3.76, 5.973, 9.423], [5.365, 8.471, 3.382], [1.788, 9.904, 6.288], [7.765, 9.343, 8.443], [8.138, 7.264, 0.483], [10.816, 5.104, 0.483], [10.862, 8.936, 8.794], [4.299, 4.315, 5.309], [1.461, 4.171, 4.606], [8.511, 10.425, 3.114], [6.849, 9.507, 0.905], [9.65, 10.085, 0.307], [0.376, 2.527, 2.354], [2.265, 5.613, 0.058], [5.398, 10.619, 9.997], [6.054, 10.764, 4.942], [9.066, 6.155, 9.362], [6.416, 1.66, 9.145], [0.21, 3.913, 9.482], [11.225, 11.197, 7.219], [10.513, 5.351, 3.522], [3.017, 8.64, 8.999], [0.874, 2.077, 6.415], [10.147, 0.859, 4.557], [3.586, 3.608, 2.373], [2.457, 6.587, 2.973], [8.678, 2.48, 3.073], [8.343, 7.413, 3.324], [8.471, 3.858, 0.461], [1.961, 0.216, 9.538], [5.779, 2.965, 0.134], [10.491, 7.732, 1.658], [6.381, 4.17, 3.106], [3.735, 0.448, 0.961], [3.58, 1.909, 7.435], [10.856, 1.582, 11.308], [8.306, 0.283, 6.703], [9.448, 3.677, 6.299], [5.626, 5.938, 0.987], [0.05, 6.696, 6.461], [9.574, 9.216, 5.756], [5.576, 8.13, 7.134], [1.16, 8.613, 11.288], [0.481, 8.2, 4.201]], "Y": [[1.223, 8.174, 7.67], [7.472, 7.119, 8.24], [2.023, 0.288, 7.43], [1.61, 6.304, 4.973], [9.085, 5.709, 1.824], [10.077, 7.207, 4.768], [7.866, 0.69, 4.483], [4.464, 5.951, 7.111], [4.19, 4.371, 0.429]], "Zr": [[6.056, 7.729, 0.231], [9.463, 10.042, 7.663], [8.762, 8.924, 1.746], [2.603, 3.117, 6.064]]}}, "run_times": ["melt and quench on the learned potential PET-MAD-S 1.6 (with VASP's single points, to correct its pressure), 6 runs (98 to 103 atoms): 5,272 to 13,126 s each on 4 vCPUs (AMD EPYC, Intel Xeon).", "r²SCAN+rVV10 relaxation in VASP, 6 runs (98 to 103 atoms): 504 to 3,157 s each on 16 vCPUs (AMD EPYC, Intel Xeon).", "r²SCAN response to a field in VASP, 4 runs (98 to 103 atoms): 2,719 to 5,197 s each on 16 vCPUs (AMD EPYC, Intel Xeon).", "r²SCAN+rVV10 force constants in VASP, 4 runs (98 to 103 atoms): 969 to 1,929 s each on 16 vCPUs (AMD EPYC, Intel Xeon).", "r²SCAN+rVV10 elastic constants in VASP, 5 runs (98 to 103 atoms): 1,439 to 4,863 s each on 16 vCPUs (AMD EPYC, Intel Xeon).", "HSE06 levels in VASP, 4 runs (98 to 103 atoms): 563 to 809 s each on 16 vCPUs (AMD EPYC, Intel Xeon).", "r²SCAN optical spectrum in VASP, 4 runs (98 to 103 atoms): 1,358 to 2,195 s each on 16 vCPUs (AMD EPYC, Intel Xeon).", "r²SCAN+rVV10 elastic constants in VASP, with no result: 4,429 s on 16 vCPUs (AMD EPYC)."]}